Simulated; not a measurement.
{"formula": "SrCaNi(PO4)2", "space_group": "P-1", "property": "surface energy and band edges", "of": {"face": "(0 0 1)", "termination": "Ni, with O at 0.31 Å beneath it as cut"}, "method": {"name": "r²SCAN+U (U = 2.4 eV on Ni) on a slab, with HSE06 for the band edges that are marked so", "program": "dft", "known_error": "Magnets with a gap are untested, and on ten faces of other crystals ionisation energies were on average 0.8 eV too low in r²SCAN and 0.4 eV off in HSE06, and up to 1.7 and 1.1 too low. No slab in those tests had a U."}, "notes": ["The slab was started in the crystal's magnetic order, and no other was tried at the face.", "The band edges are the crystal's own, and leave out the face's states in the gap.", "The moments are sizes, for each element's outermost atoms, however deep those lie. Each is within a sphere whose radius is about 0.4 of its atom's shortest bond, so a change in that bond at the face changes the value by that alone.", "The cut breaks 10.5 Ni–O (2.00 to 2.11 Å) and 5.2 Ca–O (2.26 Å) bonds per nm², for the two new faces together.", "With a U, the d or f electrons at a face may have several states, and no other was sought.", "The slab is bare and stoichiometric. A learned potential (PET-OMat) chose its cut and starting positions, from which r²SCAN+U relaxed it, with its middle held. A reconstruction may have been missed.", "The remaining notes are on the crystal's structure and ground state.", "In our tests on oxides of divalent Mn or Ni, the gap in r²SCAN with a U was mostly too narrow, by up to 1.8 eV.", "r²SCAN+U can choose the wrong magnetic order, or give one to a crystal that really has none."], "values": {"surface_energy_J_per_m2": 0.62, "ionisation_energy_eV": 6.04, "electron_affinity_eV": 2.32, "ionisation_energy_hse06_eV": 6.77, "electron_affinity_hse06_eV": 1.8, "gap_at_face_eV": 3.43, "empty_surface_states_below_conduction_bottom_eV": 0.28, "tensile_surface_stress_averaged_over_directions_N_per_m": 1.5, "outer_atoms_move_out_from_slab_middle_A": {"Ni": -0.38}, "moment_within_spheres_of_topmost_atoms_μB": {"Ni": 1.66}, "their_moment_within_spheres_in_the_crystal_μB": {"Ni": 1.71}}, "structure": {"cell": {"a": 5.627, "b": 6.855, "c": 9.312, "alpha": 109.12, "beta": 101.34, "gamma": 98.41}, "sites": [["Sr", "2i", 0.23, 0.1931, 0.4343], ["Ca", "2i", 0.5139, 0.4238, 0.164], ["Ni", "2i", 0.1425, 0.852, 0.0585], ["P", "2i", 0.1134, 0.5827, 0.2746], ["P", "2i", 0.3434, 0.0339, 0.7998], ["O", "2i", 0.0838, 0.4095, 0.1109], ["O", "2i", 0.1094, 0.4578, 0.6596], ["O", "2i", 0.1335, 0.9666, 0.8737], ["O", "2i", 0.1452, 0.7997, 0.2578], ["O", "2i", 0.2353, 0.0048, 0.6301], ["O", "2i", 0.3541, 0.5664, 0.3797], ["O", "2i", 0.4557, 0.0999, 0.1906], ["O", "2i", 0.4887, 0.2646, 0.905]], "relaxed_in": "r²SCAN+U (U = 2.4 eV on Ni)", "starting_structure": "a calculated one from the Materials Project", "slab": {"atoms": 156, "thickness_A": 25.5, "surface_cell": {"a": 8.21, "b": 9.48, "gamma": 78.6}}}, "ground_state": {"method": "r²SCAN+U", "program": "dft", "energy_above_hull_meV_per_atom": 22, "magnetic_order": "antiferromagnetic"}, "run_times": {"this_property": ["The learned potential PET-OMat, first guess at the structure, which DFT may not use (52 atoms): 14 s on 4 vCPUs (AMD EPYC).", "The learned potential PET-OMat, screening and relaxations of candidate slabs, 6 runs: from 7 s (at most 96 atoms) to 18 min (at most 200 atoms, 12 faces) on 16 vCPUs (AMD EPYC), summing to 25 min.", "r²SCAN+U relaxation in a fixed cell, 6 runs (4 k-points, spin-polarised, cell with vacuum): from 70 s (104 atoms, 5 steps) to 9.6 min (156 atoms, 8 steps) on 16 vCPUs, summing to 29 min.", "r²SCAN+U single point, 11 runs (spin-polarised): from 30 s (52 atoms, 24 k-points) to 5.4 min (156 atoms, 6 k-points, cell with vacuum) on 16 vCPUs (Intel Xeon), summing to 26 min.", "r²SCAN+U single point with band energies, 5 runs (spin-polarised): from 25 s (52 atoms, 12 k-points, bands at 1 k-point) to 9.4 min (156 atoms, 6 k-points, bands at 14 k-points, cell with vacuum) on 16 vCPUs, summing to 27 min.", "HSE06 single point with band energies (52 atoms, 12 k-points, bands at 2 k-points, spin-polarised): 2.6 min on 32 vCPUs (Intel Xeon).", "HSE06 single point, 2 runs (104 atoms, 4 k-points, spin-polarised, cell with vacuum): 12 to 17 min each on 16 vCPUs (Intel Xeon).", "Together these used 38 vCPU-hours.", "These runs were for 3 cuts of its faces together."]}}